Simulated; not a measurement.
{"series": "Defects on Sn's site in SnO2, at a charge of 0, as scatterers of heat", "what_changes": "the guest", "about": "These values are gathered from the members' own records, and the series may have further members that aren't given here. A pair of members is compared in the methods that have both. The methods disagree on it if two put it in opposite orders, each by more than any stated margin, and it's otherwise too close to tell if one is within that margin. Signs are counted likewise. A percentage is null where the mean size is within the margin. Agreement between methods doesn't show that they're right.", "quantities": [{"quantity": "the thermal resistivity that 1e20 defects per cm³ add at 300 K, in m K/kW", "methods_and_checks": ["Each value is from VASP's force constants in that method, our T-matrix for one defect, and phono3py's Boltzmann equation, with our own sum over the three lowest branches. HSE06 and PBEsol take part of their force constants from r²SCAN, so the three aren't independent. Scattering by free carriers is left out, and for dopants that give them the measured added resistivity is typically four times r²SCAN's. For other impurities r²SCAN's is typically off by a factor of 1.6, either way. Both missed our pass mark of 1.5. Defects nearly always lower the conductivity, so the tally of signs says little here."], "members": [{"member": "C", "note": "In r²SCAN the guest has moved 1.2 Å off the site of the Sn that it replaces, so it isn't a plain substitution, and is more like an interstitial beside a vacancy.", "r²SCAN": 20.3, "HSE06": 21.0, "PBEsol": 23.1}, {"member": "Al", "r²SCAN": 9.79, "HSE06": 9.23, "PBEsol": 10.8}, {"member": "Si", "r²SCAN": 4.86, "HSE06": 4.63, "PBEsol": 5.68}, {"member": "Ti", "r²SCAN": 2.36, "HSE06": 2.3, "PBEsol": 2.94}, {"member": "Cr", "r²SCAN": 4.29, "HSE06": 3.89, "PBEsol": 5.12}, {"member": "Mn", "r²SCAN": 3.24, "HSE06": 3.13, "PBEsol": 3.98}, {"member": "Co", "r²SCAN": 4.13, "HSE06": 3.97, "PBEsol": 5.36}, {"member": "Ni", "r²SCAN": 4.44, "HSE06": 4.07, "PBEsol": 5.67}, {"member": "Ge", "r²SCAN": 2.22, "HSE06": 2.06, "PBEsol": 2.6}, {"member": "Zr", "r²SCAN": 1.64, "HSE06": 1.43, "PBEsol": 2.06}, {"member": "Hf", "r²SCAN": 4.76, "HSE06": 4.53, "PBEsol": 5.32}, {"member": "Pt", "r²SCAN": 2.69, "HSE06": 2.44, "PBEsol": 3.31}], "agreement": {"all methods": {"on_each_member's_sign": {"agree": 12, "disagree": 0}, "on_each_pair's_order": {"agree": 63, "disagree": 3}}, "HSE06 against r²SCAN": {"on_each_member's_sign": {"agree": 12, "disagree": 0}, "on_each_pair's_order": {"agree": 65, "disagree": 1}, "mean_difference": -0.17, "mean_absolute_difference_as_percent_of_the_mean_size": 5.3, "mean_absolute_difference_in_changes_between_members_as_percent_of_their_mean_size": 6.4}, "PBEsol against r²SCAN": {"on_each_member's_sign": {"agree": 12, "disagree": 0}, "on_each_pair's_order": {"agree": 63, "disagree": 3}, "mean_difference": 0.935, "mean_absolute_difference_as_percent_of_the_mean_size": 17.3, "mean_absolute_difference_in_changes_between_members_as_percent_of_their_mean_size": 13.6}}}, {"quantity": "the fall in the conductivity, as a mean over directions, at 300 K with 1e20 defects per cm³, in per cent", "methods_and_checks": ["Each value is from VASP's force constants in that method, our T-matrix for one defect, and phono3py's Boltzmann equation, with our own sum over the three lowest branches. HSE06 and PBEsol take part of their force constants from r²SCAN, so the three aren't independent. Scattering by free carriers is left out, and for dopants that give them the measured added resistivity is typically four times r²SCAN's. For other impurities r²SCAN's is typically off by a factor of 1.6, either way. Both missed our pass mark of 1.5. Defects nearly always lower the conductivity, so the tally of signs says little here."], "members": [{"member": "C", "note": "In r²SCAN the guest has moved 1.2 Å off the site of the Sn that it replaces, so it isn't a plain substitution, and is more like an interstitial beside a vacancy.", "r²SCAN": 49.1, "HSE06": 50.1, "PBEsol": 47.2}, {"member": "Al", "r²SCAN": 31.7, "HSE06": 30.7, "PBEsol": 29.3}, {"member": "Si", "r²SCAN": 18.7, "HSE06": 18.2, "PBEsol": 18.0}, {"member": "Ti", "r²SCAN": 10.0, "HSE06": 9.9, "PBEsol": 10.2}, {"member": "Cr", "r²SCAN": 16.9, "HSE06": 15.7, "PBEsol": 16.5}, {"member": "Mn", "r²SCAN": 13.3, "HSE06": 13.0, "PBEsol": 13.3}, {"member": "Co", "r²SCAN": 16.4, "HSE06": 16.0, "PBEsol": 17.2}, {"member": "Ni", "r²SCAN": 17.4, "HSE06": 16.3, "PBEsol": 18.0}, {"member": "Ge", "r²SCAN": 9.5, "HSE06": 9.0, "PBEsol": 9.1}, {"member": "Zr", "r²SCAN": 7.2, "HSE06": 6.4, "PBEsol": 7.4}, {"member": "Hf", "r²SCAN": 18.4, "HSE06": 17.9, "PBEsol": 17.0}, {"member": "Pt", "r²SCAN": 11.3, "HSE06": 10.5, "PBEsol": 11.3}], "agreement": {"margin": 1.0, "all methods": {"on_each_member's_sign": {"agree": 12, "disagree": 0}, "on_each_pair's_order": {"agree": 55, "disagree": 0, "too_close_to_tell": 11}}, "HSE06 against r²SCAN": {"on_each_member's_sign": {"agree": 12, "disagree": 0}, "on_each_pair's_order": {"agree": 59, "disagree": 0, "too_close_to_tell": 7}, "mean_difference": -0.517, "mean_absolute_difference_as_percent_of_the_mean_size": 3.7, "mean_absolute_difference_in_changes_between_members_as_percent_of_their_mean_size": 5.3}, "PBEsol against r²SCAN": {"on_each_member's_sign": {"agree": 12, "disagree": 0}, "on_each_pair's_order": {"agree": 56, "disagree": 0, "too_close_to_tell": 10}, "mean_difference": -0.45, "mean_absolute_difference_as_percent_of_the_mean_size": 4.1, "mean_absolute_difference_in_changes_between_members_as_percent_of_their_mean_size": 9.7}}}, {"quantity": "the guest's mean stiffness against being moved alone, as a change in per cent from that of the atom that it replaces", "methods_and_checks": ["Each value is from VASP's force constants in that method, our T-matrix for one defect, and phono3py's Boltzmann equation, with our own sum over the three lowest branches. HSE06 and PBEsol take part of their force constants from r²SCAN, so the three aren't independent. Scattering by free carriers is left out, and for dopants that give them the measured added resistivity is typically four times r²SCAN's. For other impurities r²SCAN's is typically off by a factor of 1.6, either way. Both missed our pass mark of 1.5."], "members": [{"member": "C", "note": "In r²SCAN the guest has moved 1.2 Å off the site of the Sn that it replaces, so it isn't a plain substitution, and is more like an interstitial beside a vacancy.", "r²SCAN": 89.0, "HSE06": 104.0, "PBEsol": 100.0}, {"member": "Al", "r²SCAN": -59.0, "HSE06": -44.0, "PBEsol": -53.0}, {"member": "Si", "r²SCAN": -30.0, "HSE06": -28.0, "PBEsol": -26.0}, {"member": "Ti", "r²SCAN": -32.0, "HSE06": -33.0, "PBEsol": -33.0}, {"member": "Cr", "r²SCAN": -18.0, "HSE06": -17.0, "PBEsol": -16.0}, {"member": "Mn", "r²SCAN": -12.0, "HSE06": -10.0, "PBEsol": -12.0}, {"member": "Co", "r²SCAN": -7.0, "HSE06": -3.0, "PBEsol": -1.0}, {"member": "Ni", "r²SCAN": -4.0, "HSE06": 4.0, "PBEsol": 1.0}, {"member": "Ge", "r²SCAN": -17.0, "HSE06": -17.0, "PBEsol": -16.0}, {"member": "Zr", "r²SCAN": -19.0, "HSE06": -17.0, "PBEsol": -17.0}, {"member": "Hf", "r²SCAN": -14.0, "HSE06": -12.0, "PBEsol": -11.0}, {"member": "Pt", "r²SCAN": 57.0, "HSE06": 68.0, "PBEsol": 70.0}], "agreement": {"margin": 2.0, "all methods": {"on_each_member's_sign": {"agree": 10, "disagree": 1, "too_close_to_tell": 1}, "on_each_pair's_order": {"agree": 60, "disagree": 0, "too_close_to_tell": 6}}, "HSE06 against r²SCAN": {"on_each_member's_sign": {"agree": 11, "disagree": 1}, "on_each_pair's_order": {"agree": 61, "disagree": 0, "too_close_to_tell": 5}, "mean_difference": 5.08, "mean_absolute_difference_as_percent_of_the_mean_size": 17.6, "mean_absolute_difference_in_changes_between_members_as_percent_of_their_mean_size": 15.5}, "PBEsol against r²SCAN": {"on_each_member's_sign": {"agree": 10, "disagree": 0, "too_close_to_tell": 2}, "on_each_pair's_order": {"agree": 60, "disagree": 0, "too_close_to_tell": 6}, "mean_difference": 4.33, "mean_absolute_difference_as_percent_of_the_mean_size": 15.1, "mean_absolute_difference_in_changes_between_members_as_percent_of_their_mean_size": 11.8}}}]}